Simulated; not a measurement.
{"formula": "Cu2HgGeS4", "space_group": "I-42m", "property": "core-level shift in X-ray photoemission", "of": {"line": "S 2p", "reference": "2H-TaS₂, in space group 194"}, "method": {"name": "r²SCAN without spin–orbit coupling, with a core electron taken out of one atom in a supercell of 64 atoms, and the valence electrons relaxed (ΔSCF). Our own script subtracts the reference crystal's result", "program": "VASP 6.6.1, with our DFT code and pydefect 0.10.1 for a charged supercell's images", "known_error": "In our tests on 31 lines of mostly covalent crystals with a gap and no oxygen or halogen, it missed the measured shifts by 0.3 eV on average, usually too high, and by about 0.9 in diamond, AlN and ZnS, while in ionic oxides most shifts were about 1 eV too high."}, "notes": ["The hole leaves the supercell charged. The screening part includes a correction of +0.18 eV for its periodic images, with the electrons' permittivity of 10.4 to 10.8 that our DFT code gives in r²SCAN.", "Counted from the valence band's top, as the known error's measurements of such crystals are too, a shift tells as much of that top as of the atom's charge. Counted from the Fermi level, as most spectra are, the line would lie higher by up to that top's real distance from the conduction band. The top is r²SCAN's, whose error differs between kinds of state, so a small shift between two crystals with unlike tops may be the functional's.", "A positive shift is a higher binding energy than the reference's. The initial-state part is from the level's depth in the ground state, and the screening part is positive where the hole is screened less well than in the reference. Satellites, vibrations and surfaces are left out.", "The level's depth is from the crystal's own cell, and the screening part from two runs of the supercell with the same settings, with the hole and without. There the hole's atom is a species of its own, and the others may have softer PAW files.", "The reference was calculated at its measured structure.", "The remaining notes are on the crystal's structure and ground state.", "The ground state's two gaps alone don't show whether spin–orbit coupling has inverted the bands.", "r²SCAN puts Cu's and Ag's filled d levels too high, so such a compound's gap is typically 0.6 to 1.1 eV too narrow, and can close."], "structure": {"cell": {"a": 5.507, "c": 10.492}, "sites": [["Cu", "4d", 0, 0.5, 0.25], ["Hg", "2a", 0, 0, 0], ["Ge", "2b", 0, 0, 0.5], ["S", "8i", 0.2251, 0.2251, 0.365]], "relaxed_in": "r²SCAN", "starting_structure": "a measured one from the Crystallography Open Database"}, "values": {"binding_energy_from_the_valence_band_top_eV": 162.16, "binding_energy_shift_eV": 1.35, "initial_state_part_eV": 1.09, "screening_part_eV": 0.25, "counted_from": "the valence band's top", "reference_counted_from": "the Fermi level"}, "ground_state": {"method": "r²SCAN", "program": "our DFT code", "energy_above_hull_meV_per_atom": 0, "magnetic_order": "none"}, "run_times": {"this_property": ["Our DFT code, r²SCAN DFPT permittivity and Born charges with their ground state (8 atoms, 200 k-points, 10×10×10 k-mesh for the density and further k-points of its own for the field's response): 38 s on 16 vCPUs (AMD EPYC).", "pydefect, image-charge correction: 2 s on 4 vCPUs (Intel Xeon).", "Its runs, timed or not, include those on its reference."]}}